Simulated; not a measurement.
{"step": "dmap* → CH3N(CH3)CH2C(CH3)O* + H*", "abbreviations": {"dmap": "1-dimethylamino-2-propoxide, C5H12NO"}, "face": "Ni(111)", "about": "Part of a network of reactions for the thermal atomic layer deposition of Ni on itself. The slab was cut from the crystal at rev-vdW-DF2's lattice (a = 3.497 Å), and is 6.1 Å thick, with its lowest 50% of atoms held. It's a magnet in rev-vdW-DF2, with up to 0.7 μB on an atom, and the learned potentials that proposed its structures take no spin. In rev-vdW-DF2's tests of this slab with Cl, CO and an adatom, a finer k-mesh than the energies' moved an energy of adsorption by up to 0.01 eV (0.8%), a wider cell (where the site was the same) by 0.007 eV (0.4%), and more held layers by 0.01 eV (0.6%), where the percentages are of those energies' mean size. r²SCAN+rVV10 makes the clean slab a stronger magnet than rev-vdW-DF2 does (0.81 μB an atom against 0.65), and can stand apart on it: counted from CH₄ and H₂, it puts a C atom 0.48 eV higher, against at most 0.13 on the pure metals without spin.", "method": "Plane-wave PAW DFT in our DFT code. rev-vdW-DF2 made the structures and vibrations, from starts that learned potentials proposed, and r²SCAN+rVV10, optB88-vdW and RPBE are single points on those structures. optB88-vdW is close kin to rev-vdW-DF2, so their agreement shows little, and RPBE has no dispersion, so it binds large fragments too weakly. A star marks what is adsorbed. Each fragment is alone in its cell on a clean face, where a film that grows is crowded and rough. Energies are electronic, with no zero-point energy unless they say so. The slab is Ni64, with its lowest 32 atoms held, in a cell of 0.85 nm² by 25 Å, with a dipole correction. Its k-mesh is 2×2 shifted for structures and 3×3 shifted for energies, which are extrapolated from a Gaussian smearing of 0.2 eV. Each energy had a search for lower electronic states. rev-vdW-DF2's also tested for a magnet, and the other methods have spin only where it found one. Wavenumbers are with the slab held still, so by the reduced mass the stretch of a bond to one of its atoms is too low, by up to about half where that atom is much the lighter. Reactants and products are each at their lowest found, and apart, from runs that aren't among those timed here. Atoms count as bonded within 1.22 times the sum of their covalent radii plus 0.1 Å, and hollows of different stacking aren't told apart.", "search": "The learned potential PET-MAD began 18 scans and 40 guesses with the bonds half made, and refined the lowest, which it also tried at 24 other places. Another learned potential climbed from 32 copies of the lowest tops. DFT tried 2 of the lowest paths, and a lower one may exist. Moves between sites and conformers are taken to be faster than the step. One calculator jumped between all these structures, which is the likely cause of any warning on its trajectory's energy.", "known_errors": ["Against 15 barriers of small molecules on Ru, Rh, Ir and NiAl, derived from measurements (three are those of functionals that match molecular beams, one of them RPBE), the mean absolute error was 0.41 eV (46% of the mean size) in rev-vdW-DF2, 0.50 (55%) in r²SCAN+rVV10, 0.35 (39%) in optB88-vdW and 0.16 (18%) in RPBE. On average rev-vdW-DF2 put the 7 from the gas 0.56 eV (77%) too low, the 5 splittings on the surface 0.29 eV (31%) too low and the 3 recombinations 0.28 eV (22%) too high. In rev-vdW-DF2, 29 differences between them of over 0.2 eV (0.87 on average) were 58% off, and 86% had the right sign. So rev-vdW-DF2 missed our pass mark (0.2 eV and 25%, with differences under 50% off and 85% right in sign). RPBE met it. Trends between faces are barely tested. No measured case had a halogen, a precursor or a large ligand, or was on Mo or a silicide.", "A random 162 steps were searched again on PET-MAD alone, about three times as hard and from another seed. In rev-vdW-DF2 its top was over 0.1 eV lower (about 14% of a typical barrier) in 24, and that much higher in 11. Only 10 of the lower ones were converged saddles that lead to the products, and those were at most 0.5 eV lower.", "As a test of the program alone, VASP made r²SCAN+rVV10 single points on the same structures for 1099 steps of smaller fragments without spin. Its barriers differed from our DFT code's by a mean 0.004 eV (0.6% of their mean size), and by at most 0.03."], "outcome": "The top is a saddle that was converged on DFT's forces, with a negative curvature along its mode. DFT relaxations from its two sides gave the structures before and after it. Those could stop at 0.05 eV/Å, so either may be a shelf and no true minimum.", "top_above_the_reactants_eV": {"rev-vdW-DF2": 0.87, "r²SCAN+rVV10": 1.0, "optB88-vdW": 0.97, "RPBE": 1.01, "range": "0.14 eV, 15% of their mean size (0.13 eV without RPBE)"}, "reaction_energy_eV": {"rev-vdW-DF2": 0.16, "r²SCAN+rVV10": 0.29, "optB88-vdW": 0.25, "RPBE": 0.39, "range": "0.23 eV, 84% of their mean size (0.13 eV without RPBE)", "signs": "agree"}, "rates": {"about": "By transition-state theory, at kT/h over the highest in free energy of the top and the two sides, with no tunnelling, diffusion or count of equivalent paths. Where two fragments meet, a constant is per site, and is to be multiplied by both coverages. The adsorbate's atoms vibrate harmonically on a rigid slab, with imaginary modes and those under 50 cm⁻¹ raised to that, which understates the entropy of what is loosely bound.", "°C": [200, 300, 400], "forward": {"rev-vdW-DF2_zero_point_change_to_the_top_eV": -0.19, "rev-vdW-DF2_prefactor_over_the_top_at_300_°C_per_s": "8.5e+12", "log10_rate_constant_per_s": {"rev-vdW-DF2": [5.6, 6.9, 7.9], "r²SCAN+rVV10": [4.2, 5.8, 7.0], "optB88-vdW": [4.6, 6.1, 7.2], "RPBE": [4.1, 5.7, 6.8], "range": [1.5, 1.2, 1.1], "range_without_RPBE": [1.4, 1.1, 0.9]}}, "backward": {"rev-vdW-DF2_zero_point_change_to_the_top_eV": -0.01, "rev-vdW-DF2_prefactor_over_the_top_at_300_°C_per_s": "1.5e+13", "log10_rate_constant_per_s": {"rev-vdW-DF2": [5.7, 7.0, 8.0], "r²SCAN+rVV10": [5.8, 7.1, 8.0], "optB88-vdW": [5.6, 7.0, 7.9], "RPBE": [6.6, 7.8, 8.7], "range": [1.0, 0.8, 0.8], "range_without_RPBE": [0.2, 0.1, 0.1]}}}, "in_rev-vdW-DF2": {"apart": {"dmap*": "O to 3 Ni; N to 1 Ni", "CH3N(CH3)CH2C(CH3)O*": "C to 1 Ni; O to 2 Ni; N to 1 Ni", "H*": "H to 3 Ni"}, "along_the_path": {"before": {"eV_against_the_top_on_the_structures_mesh": -0.28, "parting_C5–H6_Å": 1.15, "bonded": "H to 1 Ni; O to 2 Ni; N to 1 Ni"}, "top": {"eV_against_the_top_on_the_structures_mesh": 0.0, "parting_C5–H6_Å": 1.5, "bonded": "C to 1 Ni; H to 1 Ni; O to 2 Ni; N to 1 Ni"}, "after": {"eV_against_the_top_on_the_structures_mesh": -0.46, "parting_C5–H6_Å": 2.34, "bonded": "C to 1 Ni; H to 3 Ni; O to 2 Ni; N to 1 Ni"}}, "at_the_top": {"bonds_to_the_slab_Å": {"C5–Ni(s)": [2.15], "H6–Ni(s)": [1.54], "O7–Ni(s)": [2.01, 2.04], "N11–Ni(s)": [2.12]}, "own_bonds_Å": {"C1–C5": 1.53, "C5–O7": 1.38, "C5–C8": 1.53, "C8–N11": 1.48, "N11–C12": 1.49, "N11–C16": 1.49}, "bader_charge_e": -0.49, "bader_charges_e": {"C1": 0.01, "C5": 0.47, "O7": -1.03, "C8": 0.3, "N11": -0.91, "C12": 0.28, "C16": 0.27}, "work_function_eV": {"clean": 5.33, "with_it": 3.74}, "d_band_centre_of_the_bonded_atoms_when_clean_eV": -1.46, "moment_of_the_cell_μB": {"clean": 41.45, "with_it": 41.18}, "largest_move_of_a_slab_atom_Å": 0.21, "wavenumbers_cm-1": "859i 77 95 104 131 175 214 220 242 266 287 291 331 347 385 453 481 503 537 639 795 839 909 935 983 1000 1033 1066 1075 1130 1150 1180 1213 1280 1341 1353 1375 1395 1409 1414 1419 1421 1427 1434 1442 1806 2844 2874 2880 2909 2959 2969 2971 2975 3005 3008 3043", "structure_Å": "C1 0.00 0.00 3.01; H2 0.71 0.63 2.45; H3 0.54 -0.47 3.85; H4 -0.81 0.64 3.40; C5 -0.55 -1.10 2.11; H6 -1.27 -0.08 1.28; O7 0.48 -1.87 1.60; C8 -1.67 -1.84 2.85; H9 -2.54 -1.17 2.85; H10 -1.36 -1.99 3.91; N11 -2.12 -3.16 2.32; C12 -3.46 -3.44 2.89; H13 -3.78 -4.44 2.58; H14 -3.42 -3.39 4.00; H15 -4.19 -2.70 2.51; C16 -1.20 -4.21 2.83; H17 -1.26 -4.24 3.94; H18 -0.17 -4.00 2.53; H19 -1.51 -5.19 2.42; Ni(s) -1.06 -0.95 0.03; Ni(s) 0.25 -3.15 0.06; Ni(s) 1.51 -1.00 0.08; Ni(s) -2.26 -3.16 0.20"}}, "run_times": ["a search for a fragment's poses with the learned potential PET-MAD (83 atoms): 732 s on 16 vCPUs (AMD EPYC).", "a search for a step's saddles with the learned potential PET-MAD (83 atoms): 2,214 s on 16 vCPUs (Intel Xeon).", "rev-vdW-DF2 search for a saddle and its ends in our DFT code, with the learned potential PET-MAD choosing the steps (83 atoms): 1,452 s on 16 vCPUs (Intel Xeon).", "rev-vdW-DF2 relaxation of a slab in our DFT code (64 atoms): 78 s on 16 vCPUs (AMD EPYC).", "rev-vdW-DF2 single point on a slab in our DFT code, with a search for lower electronic states, 3 runs (64 to 83 atoms): 123 to 267 s each on 16 vCPUs (AMD EPYC, Intel Xeon).", "r²SCAN+rVV10 single point on a slab in our DFT code, with a search for lower electronic states, 2 runs (64 to 83 atoms): 818 to 859 s each on 16 vCPUs (AMD EPYC, Intel Xeon).", "optB88-vdW single point on a slab in our DFT code, with a search for lower electronic states, 2 runs (64 to 83 atoms): 463 to 469 s each on 16 vCPUs (Intel Xeon).", "RPBE single point on a slab in our DFT code, with a search for lower electronic states, 2 runs (64 to 83 atoms): 187 to 357 s each on 16 vCPUs (Intel Xeon).", "searches for saddles and their ends with a learned potential, and not DFT (83 atoms): 21 s on one shared H100.", "rev-vdW-DF2 force constants of an adsorbate by finite differences in our DFT code, 4 runs (83 atoms): 453 to 1,909 s each on 16 vCPUs (AMD EPYC, Intel Xeon)."]}